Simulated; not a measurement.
{"formula": "Mn3Al2Si3O12", "space_group": "Ia-3d", "property": "relaxed structure and ground state", "method": {"name": "r²SCAN0", "program": "dft", "in_general": "The crystal is relaxed with density functional theory in a plane-wave PAW code, using r²SCAN0, a hybrid of r²SCAN with a quarter of exact exchange, with spin. DFT starts from a learned potential's guess (PET-MAD or PET-OMat) where that lies near the starting structure, and from the starting structure too where the guess goes far. A few collinear magnetic orders are tried wherever a moment survives, and the relaxation keeps the starting symmetry unless such an order lowers it. All this is at 0 K, for perfectly ordered crystals, without zero-point energy, spin–orbit coupling, a Hubbard U or long-range dispersion forces. Here r²SCAN relaxes each crystal first and searches its magnetic orders. r²SCAN0 then relaxes it again on a coarser k-mesh, and its energy is corrected to the usual mesh by the change that r²SCAN shows between the two. In HSE06, where we tested it, that leaves an error of about 2 meV per atom in an insulator, and up to 20 in a metal. Where both functionals give a crystal no moments and a gap of over 0.15 eV, and r²SCAN shows that the coarser mesh displaces its structure, that is corrected in the same way."}, "values": {"volume_Å3_per_atom": 9.62, "density_g_per_cm3": 4.27, "formation_energy_eV_per_atom": -2.946, "band_gap_eV": 6.82, "least_direct_gap_eV": 6.88, "magnetic_order": "antiferromagnetic", "net_spin_moment_μB_per_formula_unit": 0.0, "largest_atomic_spin_moment_μB": 4.38}, "structure": {"cell": {"a": 11.548}, "sites": [["Mn", "24c", 0.125, 0, 0.25], ["Al", "16a", 0, 0, 0], ["Si", "24d", 0.375, 0, 0.25], ["O", "96h", 0.0352, 0.0477, 0.6523]], "relaxed_in": "r²SCAN0", "starting_structure": "a measured one from the Crystallography Open Database", "before_relaxation": {"space_group": "Ia-3d", "cell": {"a": 11.615}, "sites": [["Mn", "24c", 0.125, 0, 0.25], ["Al", "16a", 0, 0, 0], ["Si", "24d", 0.375, 0, 0.25], ["O", "96h", 0.0348, 0.0479, 0.6523]]}}, "measured": ["Measured at 298 K: a = 11.615 Å (Rodehorst et al., American Mineralogist 87, 542, 2002; COD 9002692). The relaxed volume is 1.7% smaller. In the measured cell, the relaxed fractional coordinates put every atom within 0.01 Å of its measured place."], "notes_on_the_results": {"notes": ["Relaxed Mn₃Al₂Si₃O₁₂: space group Ia-3d, 80 atoms in the primitive cell, 9.62 Å³ per atom, 4.27 g/cm³", "Neighbours: Mn has 8 O (4 at 2.24 and 4 at 2.39 Å). Al has 6 O at 1.89 Å [AlO₆ octahedron]. Si has 4 O at 1.63 Å [SiO₄ tetrahedron, angles 101 to 114°]. O has 1 Si at 1.63 Å, 1 Al at 1.89 Å (Si–O–Al 133°) and 2 Mn at 2.24 and 2.39 Å. The shortest Mn–Si distance is 2.89 Å, Mn–Al 3.23 Å, Al–Si 3.23 Å, Mn–Mn 3.54 Å and Si–Si 3.54 Å.", "Formation energy: −2.946 eV per atom, from antiferromagnetic δ-Mn (space group Im-3m, not its usual form), fcc Al (space group Fm-3m), Si (space group Fd-3m) and O₂ molecules.", "Magnetism: antiferromagnetic, with no net moment. Spins are opposed in 2/3 of the Mn–Mn pairs at 3.54 Å. The moments within atomic spheres, whose radii are about 0.4 of each atom's shortest bond and so grow with it, are Mn ±4.38; O ±0.04 and 0.00 μB. r²SCAN searched the magnetic orders from 20 collinear starts, and its best with opposed spins was then relaxed in r²SCAN0, as were parallel spins. In r²SCAN0 it lies 2.1 meV per Mn below them. In r²SCAN itself, the best order with opposed spins lies 6.1 meV per Mn below parallel spins.", "r²SCAN had relaxed the crystal to 9.78 Å³ per atom.", "Band gap (r²SCAN0): 6.82 eV, indirect, from H to Γ. The least direct gap is 6.88 eV, at Γ. On this structure r²SCAN's gap is 3.68 eV, and its least direct gap is 3.70 eV."]}, "run_times": {"this_calculation": ["The learned potential PET-OMat, first guess at the structure, which DFT may not use (80 atoms): 19 s on 4 vCPUs (Intel Xeon).", "r²SCAN single point, 26 runs (80 atoms, spin-polarised): from 10 s (2×2×2 k-mesh, light settings) to 68 s (4×4×4 k-mesh) on 16 vCPUs, summing to 11 min.", "r²SCAN single point, 3 runs (80 atoms, 2×2×2 k-mesh, spin-polarised): from 30 s (light settings) to 30 s on 4 vCPUs (AMD EPYC), summing to 90 s.", "r²SCAN relaxation (80 atoms, 3×3×3 k-mesh, spin-polarised, 5 steps): 36 s on 16 vCPUs (AMD EPYC).", "r²SCAN0 single point, 2 runs (80 atoms, 2×2×2 k-mesh, spin-polarised): 57 to 80 s each on 32 vCPUs (AMD EPYC).", "r²SCAN0 single point (80 atoms, 2×2×2 k-mesh, spin-polarised): 1.7 min on 16 vCPUs (AMD EPYC).", "PBEsol+U single point, 2 runs (80 atoms, 2×2×2 k-mesh, spin-polarised): 30 to 37 s each on 4 vCPUs (AMD EPYC).", "r²SCAN0 single point, 2 runs (80 atoms, 2×2×2 k-mesh, spin-polarised): 5.5 to 5.7 min each on 32 vCPUs (AMD EPYC).", "r²SCAN0 relaxation, 2 runs (80 atoms, 2×2×2 k-mesh, spin-polarised, 4 steps): 11 to 15 min each on 32 vCPUs (AMD EPYC).", "r²SCAN single point with band energies, 2 runs (80 atoms, 4×4×4 k-mesh, spin-polarised): 73 s (bands at 14 k-points) and 1.9 min (bands at 24 k-points) on 16 vCPUs (AMD EPYC).", "Together these used 26 vCPU-hours."]}}